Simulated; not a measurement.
{"series": "exchange with a surface group, as the face changes (reaction: PH₃(g) + Cl* → PH₂* + HCl(g); crystal: Si; cover of the other sites: Cl)", "what_changes": "the face", "about": "These values are gathered from the members' own records, and the series may have further members that aren't given here. A pair of members is compared in the methods that have both. The methods disagree on it if two put it in opposite orders, each by more than any stated margin, and it's otherwise too close to tell if one is within that margin. Signs are counted likewise. A percentage is null where the mean size is within the margin. Agreement between methods doesn't show that they're right.", "quantities": [{"quantity": "the barrier from the lowest earlier minimum on the surface to the saddle, in eV", "methods_and_checks": ["Plane-wave PAW DFT on slabs in the DFT code, with no zero-point terms. A learned potential proposed the structures, r²SCAN+rVV10 converged them, and any other method is a single point on those. This sort of step hasn't been checked against measurements. Where 17 of our saddles' energies from the gas were set against experiments, mostly for small molecules on silicon and metals, r²SCAN+rVV10 was off by 0.38 eV on average (70% of their mean size), and too low in 16. On the same structures the error was 0.30 eV (55%) in rev-vdW-DF2, 0.28 eV (51%) in RPBE. RPBE has no dispersion term, so can put a state that dispersion binds, as it does a large adsorbed molecule, far too high. The methods' agreement is therefore also counted without it. A value “on a cluster” is a hybrid's on the slab, corrected to the named method on a cluster that is cut from it, and so isn't independent of that hybrid's."], "members": [{"member": "(001)-2×1 with rebonded SB steps, at a surface Si atom that is rebonded to a step", "note": "Only a later part of the step has a saddle."}, {"member": "(001)-2×1, at a surface Si atom", "note": "Its own record lists a doubt.", "r²SCAN+rVV10": 0.94, "CCSD(T) on a cluster": 1.13, "HSE06-D3(BJ)": 0.88, "rev-vdW-DF2": 0.92, "RPBE": 1.65, "ωB97M-V": 1.14}, {"member": "(110), at a surface Si atom", "r²SCAN+rVV10": 3.3, "CCSD(T) on a cluster": 3.43, "HSE06-D3(BJ)": 3.22, "rev-vdW-DF2": 3.14, "RPBE": 4.03, "ωB97M-V": 3.46}], "agreement": {"margin": 0.03, "all methods but CCSD(T) on a cluster and RPBE": {"on_each_member's_sign": {"agree": 2, "disagree": 0}, "on_each_pair's_order": {"agree": 1, "disagree": 0}}, "all methods": {"on_each_member's_sign": {"agree": 2, "disagree": 0}, "on_each_pair's_order": {"agree": 1, "disagree": 0}}, "HSE06-D3(BJ) against r²SCAN+rVV10": {"on_each_member's_sign": {"agree": 2, "disagree": 0}, "on_each_pair's_order": {"agree": 1, "disagree": 0}, "mean_difference": -0.07, "mean_absolute_difference_as_percent_of_the_mean_size": 3.3, "mean_absolute_difference_in_changes_between_members_as_percent_of_their_mean_size": 0.8}, "rev-vdW-DF2 against r²SCAN+rVV10": {"on_each_member's_sign": {"agree": 2, "disagree": 0}, "on_each_pair's_order": {"agree": 1, "disagree": 0}, "mean_difference": -0.09, "mean_absolute_difference_as_percent_of_the_mean_size": 4.2, "mean_absolute_difference_in_changes_between_members_as_percent_of_their_mean_size": 5.9}, "ωB97M-V against r²SCAN+rVV10": {"on_each_member's_sign": {"agree": 2, "disagree": 0}, "on_each_pair's_order": {"agree": 1, "disagree": 0}, "mean_difference": 0.18, "mean_absolute_difference_as_percent_of_the_mean_size": 8.5, "mean_absolute_difference_in_changes_between_members_as_percent_of_their_mean_size": 1.7}, "CCSD(T) on a cluster against r²SCAN+rVV10": {"on_each_member's_sign": {"agree": 2, "disagree": 0}, "on_each_pair's_order": {"agree": 1, "disagree": 0}, "mean_difference": 0.16, "mean_absolute_difference_as_percent_of_the_mean_size": 7.5, "mean_absolute_difference_in_changes_between_members_as_percent_of_their_mean_size": 2.5}, "RPBE against r²SCAN+rVV10": {"on_each_member's_sign": {"agree": 2, "disagree": 0}, "on_each_pair's_order": {"agree": 1, "disagree": 0}, "mean_difference": 0.72, "mean_absolute_difference_as_percent_of_the_mean_size": 34.0, "mean_absolute_difference_in_changes_between_members_as_percent_of_their_mean_size": 0.8}}}, {"quantity": "the largest rise on the whole way from the reactants to the products, any desorption included, in eV", "methods_and_checks": ["Plane-wave PAW DFT on slabs in the DFT code, with no zero-point terms. A learned potential proposed the structures, r²SCAN+rVV10 converged them, and any other method is a single point on those. This sort of step hasn't been checked against measurements. Where 17 of our saddles' energies from the gas were set against experiments, mostly for small molecules on silicon and metals, r²SCAN+rVV10 was off by 0.38 eV on average (70% of their mean size), and too low in 16. On the same structures the error was 0.30 eV (55%) in rev-vdW-DF2, 0.28 eV (51%) in RPBE. RPBE has no dispersion term, so can put a state that dispersion binds, as it does a large adsorbed molecule, far too high. The methods' agreement is therefore also counted without it. A value “on a cluster” is a hybrid's on the slab, corrected to the named method on a cluster that is cut from it, and so isn't independent of that hybrid's."], "members": [{"member": "(001)-2×1 with rebonded SB steps, at a surface Si atom that is rebonded to a step", "note": "Only a later part of the step has a saddle."}, {"member": "(001)-2×1, at a surface Si atom", "note": "Its own record lists a doubt.", "r²SCAN+rVV10": 0.94, "CCSD(T) on a cluster": 1.13, "HSE06-D3(BJ)": 0.88, "rev-vdW-DF2": 0.92, "RPBE": 1.72, "ωB97M-V": 1.14}, {"member": "(110), at a surface Si atom", "r²SCAN+rVV10": 3.3, "CCSD(T) on a cluster": 3.43, "HSE06-D3(BJ)": 3.22, "rev-vdW-DF2": 3.14, "RPBE": 4.11, "ωB97M-V": 3.46}], "agreement": {"margin": 0.03, "all methods but CCSD(T) on a cluster and RPBE": {"on_each_member's_sign": {"agree": 2, "disagree": 0}, "on_each_pair's_order": {"agree": 1, "disagree": 0}}, "all methods": {"on_each_member's_sign": {"agree": 2, "disagree": 0}, "on_each_pair's_order": {"agree": 1, "disagree": 0}}, "HSE06-D3(BJ) against r²SCAN+rVV10": {"on_each_member's_sign": {"agree": 2, "disagree": 0}, "on_each_pair's_order": {"agree": 1, "disagree": 0}, "mean_difference": -0.07, "mean_absolute_difference_as_percent_of_the_mean_size": 3.3, "mean_absolute_difference_in_changes_between_members_as_percent_of_their_mean_size": 0.8}, "rev-vdW-DF2 against r²SCAN+rVV10": {"on_each_member's_sign": {"agree": 2, "disagree": 0}, "on_each_pair's_order": {"agree": 1, "disagree": 0}, "mean_difference": -0.09, "mean_absolute_difference_as_percent_of_the_mean_size": 4.2, "mean_absolute_difference_in_changes_between_members_as_percent_of_their_mean_size": 5.9}, "ωB97M-V against r²SCAN+rVV10": {"on_each_member's_sign": {"agree": 2, "disagree": 0}, "on_each_pair's_order": {"agree": 1, "disagree": 0}, "mean_difference": 0.18, "mean_absolute_difference_as_percent_of_the_mean_size": 8.5, "mean_absolute_difference_in_changes_between_members_as_percent_of_their_mean_size": 1.7}, "CCSD(T) on a cluster against r²SCAN+rVV10": {"on_each_member's_sign": {"agree": 2, "disagree": 0}, "on_each_pair's_order": {"agree": 1, "disagree": 0}, "mean_difference": 0.16, "mean_absolute_difference_as_percent_of_the_mean_size": 7.5, "mean_absolute_difference_in_changes_between_members_as_percent_of_their_mean_size": 2.5}, "RPBE against r²SCAN+rVV10": {"on_each_member's_sign": {"agree": 2, "disagree": 0}, "on_each_pair's_order": {"agree": 1, "disagree": 0}, "mean_difference": 0.795, "mean_absolute_difference_as_percent_of_the_mean_size": 37.5, "mean_absolute_difference_in_changes_between_members_as_percent_of_their_mean_size": 1.3}}}, {"quantity": "the saddle's energy from the gas, in eV", "methods_and_checks": ["Plane-wave PAW DFT on slabs in the DFT code, with no zero-point terms. A learned potential proposed the structures, r²SCAN+rVV10 converged them, and any other method is a single point on those. This sort of step hasn't been checked against measurements. Where 17 of our saddles' energies from the gas were set against experiments, mostly for small molecules on silicon and metals, r²SCAN+rVV10 was off by 0.38 eV on average (70% of their mean size), and too low in 16. On the same structures the error was 0.30 eV (55%) in rev-vdW-DF2, 0.28 eV (51%) in RPBE. RPBE has no dispersion term, so can put a state that dispersion binds, as it does a large adsorbed molecule, far too high. The methods' agreement is therefore also counted without it. A value “on a cluster” is a hybrid's on the slab, corrected to the named method on a cluster that is cut from it, and so isn't independent of that hybrid's."], "members": [{"member": "(001)-2×1 with rebonded SB steps, at a surface Si atom that is rebonded to a step", "note": "Only a later part of the step has a saddle."}, {"member": "(001)-2×1, at a surface Si atom", "note": "Its own record lists a doubt.", "r²SCAN+rVV10": 0.82, "CCSD(T) on a cluster": 0.98, "HSE06-D3(BJ)": 0.71, "rev-vdW-DF2": 0.8, "RPBE": 1.72, "ωB97M-V": 0.99}, {"member": "(110), at a surface Si atom", "r²SCAN+rVV10": 3.14, "CCSD(T) on a cluster": 3.23, "HSE06-D3(BJ)": 3.03, "rev-vdW-DF2": 2.96, "RPBE": 4.11, "ωB97M-V": 3.26}], "agreement": {"margin": 0.03, "all methods but CCSD(T) on a cluster and RPBE": {"on_each_member's_sign": {"agree": 2, "disagree": 0}, "on_each_pair's_order": {"agree": 1, "disagree": 0}}, "all methods": {"on_each_member's_sign": {"agree": 2, "disagree": 0}, "on_each_pair's_order": {"agree": 1, "disagree": 0}}, "HSE06-D3(BJ) against r²SCAN+rVV10": {"on_each_member's_sign": {"agree": 2, "disagree": 0}, "on_each_pair's_order": {"agree": 1, "disagree": 0}, "mean_difference": -0.11, "mean_absolute_difference_as_percent_of_the_mean_size": 5.6, "mean_absolute_difference_in_changes_between_members_as_percent_of_their_mean_size": 0.0}, "rev-vdW-DF2 against r²SCAN+rVV10": {"on_each_member's_sign": {"agree": 2, "disagree": 0}, "on_each_pair's_order": {"agree": 1, "disagree": 0}, "mean_difference": -0.1, "mean_absolute_difference_as_percent_of_the_mean_size": 5.1, "mean_absolute_difference_in_changes_between_members_as_percent_of_their_mean_size": 6.9}, "ωB97M-V against r²SCAN+rVV10": {"on_each_member's_sign": {"agree": 2, "disagree": 0}, "on_each_pair's_order": {"agree": 1, "disagree": 0}, "mean_difference": 0.145, "mean_absolute_difference_as_percent_of_the_mean_size": 7.3, "mean_absolute_difference_in_changes_between_members_as_percent_of_their_mean_size": 2.2}, "CCSD(T) on a cluster against r²SCAN+rVV10": {"on_each_member's_sign": {"agree": 2, "disagree": 0}, "on_each_pair's_order": {"agree": 1, "disagree": 0}, "mean_difference": 0.125, "mean_absolute_difference_as_percent_of_the_mean_size": 6.3, "mean_absolute_difference_in_changes_between_members_as_percent_of_their_mean_size": 3.0}, "RPBE against r²SCAN+rVV10": {"on_each_member's_sign": {"agree": 2, "disagree": 0}, "on_each_pair's_order": {"agree": 1, "disagree": 0}, "mean_difference": 0.935, "mean_absolute_difference_as_percent_of_the_mean_size": 47.2, "mean_absolute_difference_in_changes_between_members_as_percent_of_their_mean_size": 3.0}}}, {"quantity": "the adsorption energy, in eV", "methods_and_checks": ["Plane-wave PAW DFT on slabs in the DFT code, with no zero-point terms. A learned potential proposed the structures, r²SCAN+rVV10 converged them, and any other method is a single point on those. This sort of step hasn't been checked against measurements. Where 17 of our saddles' energies from the gas were set against experiments, mostly for small molecules on silicon and metals, r²SCAN+rVV10 was off by 0.38 eV on average (70% of their mean size), and too low in 16. On the same structures the error was 0.30 eV (55%) in rev-vdW-DF2, 0.28 eV (51%) in RPBE. RPBE has no dispersion term, so can put a state that dispersion binds, as it does a large adsorbed molecule, far too high. The methods' agreement is therefore also counted without it. A value “on a cluster” is a hybrid's on the slab, corrected to the named method on a cluster that is cut from it, and so isn't independent of that hybrid's."], "members": [{"member": "(001)-2×1 with rebonded SB steps, at a surface Si atom that is rebonded to a step", "note": "Its own record lists a doubt. Its path starts with one bond already parted, for which no saddle was located.", "r²SCAN+rVV10": -0.31, "CCSD(T) on a cluster": -0.36, "HSE06-D3(BJ)": -0.38, "rev-vdW-DF2": -0.28, "RPBE": 0.31, "ωB97M-V": -0.39}, {"member": "(001)-2×1, at a surface Si atom", "note": "Its own record lists a doubt.", "r²SCAN+rVV10": -0.12, "CCSD(T) on a cluster": -0.15, "HSE06-D3(BJ)": -0.17, "rev-vdW-DF2": -0.12, "RPBE": 0.07, "ωB97M-V": -0.14}, {"member": "(110), at a surface Si atom", "r²SCAN+rVV10": -0.17, "CCSD(T) on a cluster": -0.2, "HSE06-D3(BJ)": -0.2, "rev-vdW-DF2": -0.17, "RPBE": 0.08, "ωB97M-V": -0.2}], "agreement": {"margin": 0.03, "all methods but CCSD(T) on a cluster and RPBE": {"on_each_member's_sign": {"agree": 3, "disagree": 0}, "on_each_pair's_order": {"agree": 2, "disagree": 0, "too_close_to_tell": 1}}, "all methods": {"on_each_member's_sign": {"agree": 0, "disagree": 3}, "on_each_pair's_order": {"agree": 0, "disagree": 2, "too_close_to_tell": 1}}, "HSE06-D3(BJ) against r²SCAN+rVV10": {"on_each_member's_sign": {"agree": 3, "disagree": 0}, "on_each_pair's_order": {"agree": 2, "disagree": 0, "too_close_to_tell": 1}, "mean_difference": -0.05, "mean_absolute_difference_as_percent_of_the_mean_size": 25.0, "mean_absolute_difference_in_changes_between_members_as_percent_of_their_mean_size": 21.1}, "rev-vdW-DF2 against r²SCAN+rVV10": {"on_each_member's_sign": {"agree": 3, "disagree": 0}, "on_each_pair's_order": {"agree": 3, "disagree": 0}, "mean_difference": 0.01, "mean_absolute_difference_as_percent_of_the_mean_size": 5.0, "mean_absolute_difference_in_changes_between_members_as_percent_of_their_mean_size": 15.8}, "ωB97M-V against r²SCAN+rVV10": {"on_each_member's_sign": {"agree": 3, "disagree": 0}, "on_each_pair's_order": {"agree": 3, "disagree": 0}, "mean_difference": -0.0433, "mean_absolute_difference_as_percent_of_the_mean_size": 21.7, "mean_absolute_difference_in_changes_between_members_as_percent_of_their_mean_size": 31.6}, "CCSD(T) on a cluster against r²SCAN+rVV10": {"on_each_member's_sign": {"agree": 3, "disagree": 0}, "on_each_pair's_order": {"agree": 3, "disagree": 0}, "mean_difference": -0.0367, "mean_absolute_difference_as_percent_of_the_mean_size": 18.3, "mean_absolute_difference_in_changes_between_members_as_percent_of_their_mean_size": 10.5}, "RPBE against r²SCAN+rVV10": {"on_each_member's_sign": {"agree": 0, "disagree": 3}, "on_each_pair's_order": {"agree": 0, "disagree": 2, "too_close_to_tell": 1}, "mean_difference": 0.353, "mean_absolute_difference_as_percent_of_the_mean_size": 176.7, "mean_absolute_difference_in_changes_between_members_as_percent_of_their_mean_size": 226.3}}}, {"quantity": "the reaction energy, in eV", "methods_and_checks": ["Plane-wave PAW DFT on slabs in the DFT code, with no zero-point terms. A learned potential proposed the structures, r²SCAN+rVV10 converged them, and any other method is a single point on those. This sort of step hasn't been checked against measurements. Where 17 of our saddles' energies from the gas were set against experiments, mostly for small molecules on silicon and metals, r²SCAN+rVV10 was off by 0.38 eV on average (70% of their mean size), and too low in 16. On the same structures the error was 0.30 eV (55%) in rev-vdW-DF2, 0.28 eV (51%) in RPBE. RPBE has no dispersion term, so can put a state that dispersion binds, as it does a large adsorbed molecule, far too high. The methods' agreement is therefore also counted without it. A value “on a cluster” is a hybrid's on the slab, corrected to the named method on a cluster that is cut from it, and so isn't independent of that hybrid's."], "members": [{"member": "(001)-2×1 with rebonded SB steps, at a surface Si atom that is rebonded to a step", "note": "Its own record lists a doubt.", "r²SCAN+rVV10": 0.49, "CCSD(T) on a cluster": 0.42, "HSE06-D3(BJ)": 0.37, "rev-vdW-DF2": 0.45, "RPBE": 0.55, "ωB97M-V": 0.48}, {"member": "(001)-2×1, at a surface Si atom", "note": "Its own record lists a doubt.", "r²SCAN+rVV10": 0.46, "CCSD(T) on a cluster": 0.4, "HSE06-D3(BJ)": 0.34, "rev-vdW-DF2": 0.42, "RPBE": 0.54, "ωB97M-V": 0.46}, {"member": "(110), at a surface Si atom", "r²SCAN+rVV10": 0.52, "CCSD(T) on a cluster": 0.43, "HSE06-D3(BJ)": 0.44, "rev-vdW-DF2": 0.45, "RPBE": 0.67, "ωB97M-V": 0.48}], "agreement": {"margin": 0.03, "all methods but CCSD(T) on a cluster and RPBE": {"on_each_member's_sign": {"agree": 3, "disagree": 0}, "on_each_pair's_order": {"agree": 0, "disagree": 0, "too_close_to_tell": 3}}, "all methods": {"on_each_member's_sign": {"agree": 3, "disagree": 0}, "on_each_pair's_order": {"agree": 0, "disagree": 0, "too_close_to_tell": 3}}, "HSE06-D3(BJ) against r²SCAN+rVV10": {"on_each_member's_sign": {"agree": 3, "disagree": 0}, "on_each_pair's_order": {"agree": 1, "disagree": 0, "too_close_to_tell": 2}, "mean_difference": -0.107, "mean_absolute_difference_as_percent_of_the_mean_size": 21.8, "mean_absolute_difference_in_changes_between_members_as_percent_of_their_mean_size": 66.7}, "rev-vdW-DF2 against r²SCAN+rVV10": {"on_each_member's_sign": {"agree": 3, "disagree": 0}, "on_each_pair's_order": {"agree": 0, "disagree": 0, "too_close_to_tell": 3}, "mean_difference": -0.05, "mean_absolute_difference_as_percent_of_the_mean_size": 10.2, "mean_absolute_difference_in_changes_between_members_as_percent_of_their_mean_size": 50.0}, "ωB97M-V against r²SCAN+rVV10": {"on_each_member's_sign": {"agree": 3, "disagree": 0}, "on_each_pair's_order": {"agree": 0, "disagree": 0, "too_close_to_tell": 3}, "mean_difference": -0.0167, "mean_absolute_difference_as_percent_of_the_mean_size": 3.4, "mean_absolute_difference_in_changes_between_members_as_percent_of_their_mean_size": 66.7}, "CCSD(T) on a cluster against r²SCAN+rVV10": {"on_each_member's_sign": {"agree": 3, "disagree": 0}, "on_each_pair's_order": {"agree": 0, "disagree": 0, "too_close_to_tell": 3}, "mean_difference": -0.0733, "mean_absolute_difference_as_percent_of_the_mean_size": 15.0, "mean_absolute_difference_in_changes_between_members_as_percent_of_their_mean_size": 50.0}, "RPBE against r²SCAN+rVV10": {"on_each_member's_sign": {"agree": 3, "disagree": 0}, "on_each_pair's_order": {"agree": 1, "disagree": 0, "too_close_to_tell": 2}, "mean_difference": 0.0967, "mean_absolute_difference_as_percent_of_the_mean_size": 19.7, "mean_absolute_difference_in_changes_between_members_as_percent_of_their_mean_size": 150.0}}}]}